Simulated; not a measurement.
{"formula": "SrFeRuO6", "space_group": "P312", "property": "magnetic ground state among collinear orders", "method": {"name": "r²SCAN+U (U = 2.5 eV on Fe)", "program": "dft", "known_error": "On oxides and halides with a U in our tests, it told rightly whether a magnet has a net moment or is an antiferromagnet in 158 of 184, missed measured ordered moments by 0.3 μB on average, and gave an order to 10 of 11 that really have none. Its competing phases and elements may have used one too. Put on one zero, their energies agreed within 0.13 meV per atom in nine of ten, but about one magnetic run in fifty ended in another state."}, "notes": ["The moments are spins alone, and a site's is that within a sphere whose radius is about 0.4 of its atom's shortest bond. That holds only a third to three quarters of a 4d or 5d ion's spin."], "caution": "Some of these results are doubtful; see the notes after them.", "values": {"magnetic_order": "antiferromagnetic", "kind_of_order_is_decided_in_this_method": true, "net_moment_μB_per_formula_unit": 0.0, "site_moments_μB": {"Fe": [2.57, -2.57], "Ru": [1.48, -1.48], "O": [0.12, -0.12]}, "list_of_orders": [{"order": "the ground state's order (spins opposed in all of the Fe–Ru pairs at 2.90 Å and all of the Fe–Fe pairs at 5.41 Å)", "energy_meV_per_magnetic_atom": -68}, {"order": "Fe opposed to Ru (spins opposed in all of the Fe–Ru pairs at 2.90 Å and none of the Fe–Fe pairs at 5.41 Å)", "energy_meV_per_magnetic_atom": -66}, {"order": "spins opposed in 2/3 of the Fe–Ru pairs at 2.90 Å and none of the Fe–Fe pairs at 5.41 Å", "energy_meV_per_magnetic_atom": -42}, {"order": "parallel spins", "energy_meV_per_magnetic_atom": 0}]}, "structure": {"cell": {"a": 5.055, "c": 5.324}, "sites": [["Sr", "1a", 0, 0, 0], ["Fe", "1d", "1/3", "2/3", 0.5], ["Ru", "1f", "2/3", "1/3", 0.5], ["O", "6l", 0.3749, -0.0121, 0.6965]], "relaxed_in": "r²SCAN+U (U = 2.5 eV on Fe)", "starting_structure": "a calculated one from the Alexandria database"}, "ground_state": {"method": "r²SCAN+U", "program": "dft", "energy_above_hull_meV_per_atom": 74}, "notes_on_the_results": {"notes": ["By their coarse meshes of k-points, the list's energies can be several meV off.", "Spins are opposed in all of the Fe–Ru pairs at 2.92 Å.", "This is the lowest state found from 14 collinear starts. The list's distances and energies, per Fe or Ru atom, are from rougher runs with fewer k-points, on the structure relaxed from parallel spins. With the two compared states relaxed and with the full k-points, this state lies 91 meV per Fe or Ru atom below parallel spins. The list leaves out further states, from −42 up.", "The crystal has moments on Ru, which has no U, and in our tests on such compounds the gap in r²SCAN+U was typically a third of HSE06's.", "The ground state leaves out spin–orbit coupling, which is strong on Ru, and can change or remove the moments, and with them the order and any gap."]}}